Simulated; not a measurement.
{"title": "The residual resistivity of Mo (bcc) with Mn on sites of Mo, 12.0 for each 100 of all its sites", "composition, at.%": {"Mo": 88.0, "Mn": 12.0}, "the perfect crystal": "Mo (bcc), Im-3m (229)", "series": ["The residual resistivity of Mo (bcc) with Mn on sites of Mo", "The residual resistivity of Mo (bcc) with defects, about 12 for each 100 of all the crystal's sites", "The residual resistivity of metals with Mn on sites of the host, about 12 for each 100 of all the crystal's sites"], "method": "The Kubo–Greenwood formula, summed by our own script on the levels and velocities of plane-wave PAW DFT in VASP 6.6.1, in PBEsol, r²SCAN and LDA, all on structures that PBEsol relaxed at 400 eV on 2×2×2 k-points. Each method has one self-consistent run on each cell, on 8 other inequivalent k-points, at 400 eV, with a Gaussian smearing of 0.1 eV and the PBE PAW datasets Mn and Mo. The moments are collinear and began parallel, but were free to turn over, and no other magnetic order was tried. Each spin's resistivity is fitted alone, and the two are combined in parallel, as if no spin flipped. PBEsol comes first, since r²SCAN tends to overestimate metals' moments. Since weak moments are easily lost, each run's charge first settled without spin, and moments of 3 μB on each Mn then had 20 steps of plain mixing, before Pulay's. The atoms' relaxation lacked that care, and may have had smaller moments or none. The perfect crystal was run without spin. A periodic cell conducts perfectly by itself, so each one's conductivity, as a mean over directions, was summed with an added scattering rate η of 0.1 to 0.5 eV (a Lorentzian's half width), and fitted to 1/(ρ + aη) + cη. The result is the cells' mean ρ, and the extrapolation is our own. The atoms are at rest, so it leaves out phonons, as well as grain boundaries, surfaces, spin–orbit coupling and localisation beyond the cell.", "structures found by": "Three supercells of different shapes each had 200 Mo sites. In each, 24 random Mo atoms were replaced by Mn. Each cell was shaken and relaxed on the learned potential PET-MAD, and PBEsol then relaxed its atoms and its cell. The disorder is frozen in, and wasn't annealed. We didn't calculate whether the crystal would hold so much, or would hold it in this form, so a real film may instead have other defects, clusters or a second phase.", "our tests": "We compared about 680 of our results with about 3 defects for each 100 sites, in PBEsol, with the dilute limit by another method and program, which they needn't match exactly. In hosts with ample carriers, about 530 defects with no spin gave a median of 0.99 times that limit, with four fifths between 0.78 and 1.22 times, and all between 0.3 and 2.5. Another 70 weak scatterers, whose limit is under 5 µΩ·cm, gave 0.8 to 2.3 times, and 34 that were run with spin 0.2 to 1.9. In semimetals and other hosts with few carriers, 46 gave 0.1 to 3.3 times. That leaves out the cases that we call unresolved and ten whose guests lay in another place, and no larger amount was compared. The functionals share these errors, so their spread is no bound on them.", "lab check": "This method narrowly passed its lab check on crystals. r²SCAN (or PBEsol, for three with moments) was off by a factor of 1.32 on average, where our limit for passing is 1.35, against the measured residual resistivities of 21 crystals with 2 to 26% of vacancies or solutes. It gave 0.6 to 1.3 times the measured value, but 3.5 times for one nitride whose perfect crystal is unstable. It put in the right order all ten pairs that differ only in amount, and whose measured values differ by over 20%. None had interstitials or exchanged atoms, and none was of NiAl, TiN, Ru, Mo, Rh or Ir.", "doubts": ["Some of these results are doubtful; see the notes after them."], "what failed in a cell": ["In r²SCAN: It passed its time limit."], "results": {"PBEsol": {"the residual resistivity, in µΩ·cm": 6.9, "the same from each cell alone, µΩ·cm": [7.0, 6.8], "the same from η of 0.2 to 0.6 eV, µΩ·cm": 8.3, "the same for each spin alone, along the starting moments and against them, as a mean over the cells with spin, µΩ·cm": [80, 7.6], "the same for the perfect crystal, which should give zero, µΩ·cm": 0.1, "states at the Fermi level, per eV and atom": 0.74, "the perfect crystal's states there": 0.57, "mean and largest size of an atom's moment, μB": [0.27, 2.22], "each cell's net moment and the sum of its atoms' moments' sizes, μB": [[38.7, 53.2], [41.0, 54.0]]}, "r²SCAN": {"the residual resistivity, in µΩ·cm": 25.5, "the same from each cell alone, µΩ·cm": [24.0, 27.0], "the same from η of 0.2 to 0.6 eV, µΩ·cm": 28.2, "the same for each spin alone, along the starting moments and against them, as a mean over the cells with spin, µΩ·cm": [100, 34], "the same for the perfect crystal, which should give zero, µΩ·cm": 0.1, "states at the Fermi level, per eV and atom": 0.6, "the perfect crystal's states there": 0.52, "mean and largest size of an atom's moment, μB": [0.46, 3.15], "each cell's net moment and the sum of its atoms' moments' sizes, μB": [[57.9, 95.8], [60.1, 89.4]]}, "LDA": {"the residual resistivity, in µΩ·cm": 4.9, "the same from each cell alone, µΩ·cm": [5.2, 4.7], "the same from η of 0.2 to 0.6 eV, µΩ·cm": 5.7, "the same for each spin alone, along the starting moments and against them, as a mean over the cells with spin, µΩ·cm": [65, 5.3], "the same for the perfect crystal, which should give zero, µΩ·cm": 0.1, "states at the Fermi level, per eV and atom": 0.81, "the perfect crystal's states there": 0.57, "mean and largest size of an atom's moment, μB": [0.18, 1.88], "each cell's net moment and the sum of its atoms' moments' sizes, μB": [[32.2, 39.3]]}}, "the methods' range, as % of their mean": 166, "the resistivity over the number of defects for each 100 of all the sites, µΩ·cm": {"PBEsol": 0.58, "r²SCAN": 2.1, "LDA": 0.41}, "each element's rough share of the states at the Fermi level within the atoms' spheres, in PBEsol, %": {"Mo": 74, "Mn": 26}, "the relaxed cells, in PBEsol": {"density, g/cm³": 10.2, "the perfect crystal's density, g/cm³": 10.5, "swelling over the perfect crystal with as many sites, % by volume (unsure by 0.5 points or more)": -2.9, "the largest principal strain of any cell against the perfect crystal, at equal volumes, % (unsure by up to 2 points)": 0.1, "rms move of the atoms from their sites, Å": 0.04, "shortest and typical distance from an atom of the first element to the nearest of the second, Å": {"Mn–Mn": [2.64, 2.84], "Mn–Mo": [2.58, 2.63], "Mo–Mo": [2.58, 2.65]}}, "the first cell": {"vectors, Å": [[-3.088, -6.187, -12.367], [3.088, -12.358, 6.176], [-13.913, -1.544, 4.641]], "atoms, Å": [["Mn", -1.56, -13.92, -7.77], ["Mn", -12.38, -12.38, -6.24], ["Mn", -12.36, -18.53, -0.05], ["Mn", -9.3, -15.45, -3.15], ["Mn", -13.91, -13.9, -1.54], ["Mn", -9.27, -9.29, -6.18], ["Mn", -15.45, -9.3, -3.08], ["Mn", 0.01, -12.36, -3.09], ["Mn", -6.2, -15.46, 3.09], ["Mn", 0.01, -12.35, -0.06], ["Mn", -13.9, -7.73, -1.55], ["Mn", -12.37, -9.29, 0.04], ["Mn", -3.08, -6.19, -3.05], ["Mn", -3.08, -12.35, 3.1], ["Mn", -12.37, -9.27, 3.07], ["Mn", -10.82, -10.8, 4.65], ["Mn", -3.08, -6.19, -0.05], ["Mn", -6.2, -12.31, 6.18], ["Mn", -9.24, -6.19, 3.16], ["Mn", -6.25, -6.19, 3.09], ["Mn", -1.54, -1.54, -1.57], ["Mn", -9.29, -12.35, 9.34], ["Mn", -6.19, -9.31, 6.23], ["Mn", -1.52, -7.72, 4.62], ["Mo", -9.32, -18.52, -3.13], ["Mo", -7.78, -17.0, -4.66], ["Mo", -6.21, -15.46, -6.2], ["Mo", -6.21, -18.56, -3.11], ["Mo", -4.64, -17.0, -4.65], ["Mo", -3.09, -15.43, -6.22], ["Mo", -1.5, -16.99, -4.66], ["Mo", -13.92, -13.92, -4.61], ["Mo", -13.91, -16.97, -1.58], ["Mo", -12.39, -15.48, -3.09], ["Mo", -10.83, -13.93, -4.64], ["Mo", -9.31, -12.39, -6.22], ["Mo", -7.74, -10.84, -7.74], ["Mo", -6.17, -9.29, -9.28], ["Mo", -4.63, -7.73, -10.86], ["Mo", -10.86, -17.01, -1.57], ["Mo", -7.76, -13.94, -4.66], ["Mo", -6.19, -12.38, -6.22], ["Mo", -4.62, -10.86, -7.74], ["Mo", -3.07, -9.27, -9.28], ["Mo", -7.76, -17.0, -1.56], ["Mo", -6.23, -15.46, -3.1], ["Mo", -4.64, -13.91, -4.69], ["Mo", -3.04, -12.38, -6.22], ["Mo", -1.53, -10.84, -7.73], ["Mo", -4.64, -17.01, -1.56], ["Mo", -3.1, -15.45, -3.12], ["Mo", -1.52, -13.89, -4.7], ["Mo", 0.0, -15.41, -3.12], ["Mo", -15.45, -9.25, -6.15], ["Mo", -13.94, -7.72, -7.72], ["Mo", -13.91, -10.83, -4.63], ["Mo", -12.34, -9.32, -6.16], ["Mo", -10.83, -7.75, -7.72], ["Mo", -12.38, -12.38, -3.12], ["Mo", -10.83, -10.84, -4.65], ["Mo", -7.73, -7.75, -7.73], ["Mo", -6.17, -6.18, -9.29], ["Mo", -12.39, -15.46, -0.02], ["Mo", -10.86, -13.92, -1.56], ["Mo", -9.29, -12.4, -3.11], ["Mo", -7.74, -10.83, -4.65], ["Mo", -6.2, -9.29, -6.19], ["Mo", -4.59, -7.74, -7.74], ["Mo", -3.07, -6.18, -9.27], ["Mo", -10.84, -17.01, 1.53], ["Mo", -9.29, -15.46, -0.04], ["Mo", -7.76, -13.92, -1.56], ["Mo", -6.18, -12.37, -3.1], ["Mo", -4.62, -10.82, -4.65], ["Mo", -3.07, -9.27, -6.2], ["Mo", -7.73, -17.0, 1.54], ["Mo", -6.19, -15.46, 0.02], ["Mo", -4.63, -13.91, -1.56], ["Mo", -3.04, -12.35, -3.1], ["Mo", -1.51, -10.83, -4.65], ["Mo", -3.09, -15.44, 0.0], ["Mo", -1.52, -13.88, -1.56], ["Mo", 0.01, -15.42, -0.01], ["Mo", -13.92, -7.74, -4.6], ["Mo", -12.41, -6.2, -6.2], ["Mo", -13.91, -10.81, -1.55], ["Mo", -12.41, -9.28, -3.04], ["Mo", -10.83, -7.74, -4.63], ["Mo", -9.29, -6.23, -6.18], ["Mo", -12.39, -12.36, 0.0], ["Mo", -10.84, -10.82, -1.53], ["Mo", -9.29, -9.28, -3.12], ["Mo", -7.73, -7.73, -4.63], ["Mo", -6.17, -6.19, -6.18], ["Mo", -4.62, -4.63, -7.73], ["Mo", -12.37, -15.43, 3.09], ["Mo", -10.87, -13.9, 1.54], ["Mo", -9.29, -12.36, 0.0], ["Mo", -7.73, -10.82, -1.54], ["Mo", -6.18, -9.27, -3.09], ["Mo", -4.6, -7.72, -4.63], ["Mo", -3.04, -6.18, -6.15], ["Mo", -9.25, -15.45, 3.08], ["Mo", -7.74, -13.91, 1.55], ["Mo", -6.17, -12.36, 0.01], ["Mo", -4.62, -10.81, -1.55], ["Mo", -3.07, -9.23, -3.1], ["Mo", -1.49, -7.72, -4.67], ["Mo", -4.64, -13.9, 1.56], ["Mo", -3.05, -12.34, 0.02], ["Mo", -1.51, -10.82, -1.55], ["Mo", -13.89, -10.83, 1.54], ["Mo", -1.53, -13.89, 1.53], ["Mo", 1.54, -13.9, 1.57], ["Mo", -15.45, -6.22, -3.12], ["Mo", -12.38, -6.19, -3.08], ["Mo", -10.87, -7.74, -1.53], ["Mo", -9.27, -6.16, -3.08], ["Mo", -7.73, -4.63, -4.63], ["Mo", -12.37, -12.33, 3.09], ["Mo", -10.84, -10.79, 1.59], ["Mo", -9.32, -9.27, 0.01], ["Mo", -7.74, -7.73, -1.53], ["Mo", -6.14, -6.17, -3.07], ["Mo", -4.62, -4.64, -4.63], ["Mo", -10.85, -13.87, 4.63], ["Mo", -9.28, -12.35, 3.11], ["Mo", -7.74, -10.81, 1.56], ["Mo", -6.19, -9.26, 0.02], ["Mo", -4.6, -7.71, -1.54], ["Mo", -1.54, -4.64, -4.64], ["Mo", -9.28, -15.45, 6.18], ["Mo", -7.73, -13.89, 4.65], ["Mo", -6.16, -12.37, 3.13], ["Mo", -4.63, -10.81, 1.56], ["Mo", -3.07, -9.23, 0.0], ["Mo", -1.51, -7.71, -1.56], ["Mo", -4.64, -13.89, 4.64], ["Mo", -1.54, -10.81, 1.53], ["Mo", 0.05, -9.28, -0.01], ["Mo", -1.52, -13.9, 4.62], ["Mo", -0.03, -12.35, 3.05], ["Mo", -12.36, -12.35, 6.18], ["Mo", -13.91, -4.66, -1.54], ["Mo", -13.92, -7.75, 1.52], ["Mo", -12.38, -6.23, 0.01], ["Mo", -10.82, -4.64, -1.54], ["Mo", -10.84, -7.73, 1.57], ["Mo", -9.27, -6.17, 0.05], ["Mo", -7.73, -4.62, -1.54], ["Mo", -6.21, -3.05, -3.09], ["Mo", -9.32, -9.24, 3.11], ["Mo", -7.74, -7.7, 1.59], ["Mo", -6.15, -6.18, 0.04], ["Mo", -4.61, -4.65, -1.54], ["Mo", -3.09, -3.11, -3.09], ["Mo", -10.83, -13.89, 7.73], ["Mo", -9.26, -12.34, 6.21], ["Mo", -7.75, -10.8, 4.67], ["Mo", -6.2, -9.25, 3.15], ["Mo", -4.64, -7.71, 1.55], ["Mo", -1.54, -4.63, -1.56], ["Mo", -7.74, -13.88, 7.74], ["Mo", -4.66, -10.81, 4.65], ["Mo", -3.09, -9.29, 3.09], ["Mo", -1.54, -7.72, 1.56], ["Mo", -0.01, -6.19, -0.01], ["Mo", -3.13, -12.35, 6.14], ["Mo", -1.54, -10.78, 4.62], ["Mo", 0.02, -9.24, 3.1], ["Mo", 0.0, -12.36, 6.15], ["Mo", 1.57, -10.81, 4.62], ["Mo", -13.91, -4.64, 1.56], ["Mo", -12.33, -6.21, 3.1], ["Mo", -10.81, -4.64, 1.57], ["Mo", -9.28, -3.05, -0.02], ["Mo", -12.35, -9.27, 6.16], ["Mo", -10.82, -7.75, 4.64], ["Mo", -7.73, -4.66, 1.58], ["Mo", -6.19, -3.09, 0.01], ["Mo", -10.81, -10.81, 7.71], ["Mo", -9.26, -9.23, 6.19], ["Mo", -7.74, -7.71, 4.64], ["Mo", -4.64, -4.65, 1.55], ["Mo", -3.08, -3.12, -0.01], ["Mo", -7.73, -10.8, 7.72], ["Mo", -4.63, -7.73, 4.63], ["Mo", -3.12, -6.19, 3.05], ["Mo", -1.54, -4.65, 1.53], ["Mo", 0.01, -3.09, -0.01], ["Mo", 0.0, -6.2, 3.09], ["Mo", -12.4, -3.07, 3.1], ["Mo", -12.32, -6.18, 6.19], ["Mo", -10.8, -4.66, 4.64], ["Mo", -9.29, -3.11, 3.1], ["Mo", -7.75, -1.54, 1.54], ["Mo", -7.74, -4.67, 4.64], ["Mo", -6.19, -3.13, 3.13], ["Mo", -4.64, -1.55, 1.54], ["Mo", -13.9, -20.07, -1.56]]}, "notes_on_the_results": {"doubts": ["Its moments began parallel, and its electrons' spins never flip. Unaligned moments or spin–orbit coupling could raise the value, perhaps severalfold, as in PBEsol one spin conducts 10 times as well as the other. r²SCAN tends to overestimate metals' moments.", "The methods differ by over 30%.", "It rests on only 2 of the three cells."]}, "run_times": ["relaxations with the learned potential PET-MAD, and not DFT, 4 runs (200 atoms): 19 to 41 s each on 4 vCPUs (AMD EPYC).", "PBEsol test for moments, in VASP, 3 runs (200 atoms): 4,744 to 15,110 s each on 32 vCPUs (AMD EPYC).", "PBEsol relaxation, in VASP, 6 runs (200 atoms): 509 to 33,832 s each on 32 vCPUs (AMD EPYC).", "r²SCAN single point with optical matrix elements, in VASP, 5 runs (200 atoms): 2,181 to 16,666 s each on 32 vCPUs (AMD EPYC, Intel Xeon).", "PBEsol single point with optical matrix elements, in VASP, 6 runs (200 atoms): 1,168 to 12,985 s each on 32 vCPUs (AMD EPYC, Intel Xeon).", "LDA single point with optical matrix elements, in VASP, 6 runs (200 atoms): 1,130 to 13,662 s each on 32 vCPUs (AMD EPYC).", "single point with optical matrix elements, in VASP, with no result as it passed its time limit: 36,004 s on 32 vCPUs (AMD EPYC)."]}